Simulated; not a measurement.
{"formula": "ZnInGaO4", "space_group": "R3m", "property": "point defect", "of": {"defect": "Cr on In's site"}, "method": {"name": "r²SCAN supercell at one k-point, searched from several starting structures in PBEsol, corrected for its size, and set against HSE06's band edges", "program": "VASP 6.6.1, with our DFT code for the band edges and the permittivity, and pydefect 0.10.1 for the correction", "known_error": "Twenty-nine levels of Ti to Cu, nearly all in tetrahedral semiconductors, were 0.2 eV from measured ones on average, but both in gaps of over 3.5 eV were 0.8 too high; formation energies were 0.5 eV off for Schottky and Frenkel pairs, nearly all in halides, and a like calculation of neutral oxygen vacancies was 0.8 eV off. This method failed a later check on 3d metals on a host atom's site, though it would have passed without the cases in Ge. It missed 8 of 35 measured levels, and we allowed at most a fifth. With each missed one put at a band edge, it was off by 19% of the gap on average, and a guess of mid-gap by 23%. That leaves out 10 more, which it hadn't been run for. Of the 19 in hosts other than Ge it missed 1, and was off by 10%, against that guess's 24%."}, "notes": ["Charges from +3 to −1 were calculated, in a supercell of 63 atoms whose images lie 9.9 Å apart. There, at one mean-value k-point, away from Γ, VASP relaxed 32 defect structures with PBEsol, and then, with r²SCAN, the best at each charge that the defect held. A relaxation stops, often at its first step in the second functional, once it is predicted to gain under 4 meV more in the first or 8 meV in the second, and that gain is counted. One that runs out of steps may have up to 50 meV left. The size correction (after Kumagai and Oba) uses a static permittivity of 9.4 to 13.0 by axis.", "Only the nearest neighbours are listed, so longer bonds may be left out.", "The remaining notes are on the crystal's structure and ground state.", "The gap of an oxide of Zn, Cd, In or tetravalent Sn in r²SCAN is often half the real one."], "caution": "Some of these results are doubtful; see the notes after them.", "structure": {"cell": {"a": 3.311, "c": 25.764}, "sites": [["Zn", "3a", 0, 0, 0], ["In", "3a", 0, 0, 0.2157], ["Ga", "3a", 0, 0, 0.4316], ["O", "3a", 0, 0, 0.0977], ["O", "3a", 0, 0, 0.3553], ["O", "3a", 0, 0, 0.5074], ["O", "3a", 0, 0, 0.9235]], "relaxed_in": "r²SCAN", "starting_structure": "a calculated one from the Materials Project"}, "values": {"stable_charges": null, "transition_levels": null, "formation_energy_with_fermi_level_at_valence_band_top_eV": null, "formation_energy_with_fermi_level_in_mid_gap_eV": null}, "ground_state": {"method": "r²SCAN", "program": "our DFT code", "energy_above_hull_meV_per_atom": 22, "magnetic_order": "none"}, "notes_on_the_results": {"notes": ["The band edges are HSE06's, by our DFT code, 3.0 eV apart. Aligned by the mean electrostatic potential, HSE06's valence-band top lies 0.96 eV below r²SCAN's, and its conduction-band bottom 0.29 eV above r²SCAN's, whose gap is 1.76 eV with the supercell's settings. Unless it is said below, a deep level stays put while those edges move, so its depth changes by that edge's shift.", "The defect's levels aren't settled, since at a charge of −1 a run didn't finish or didn't settle.", "The study goes on without counting those runs of the defect, so none of the numbers below is settled. That leaves no calculated state at a charge of −1, though one there may be stable. It may lie far lower, so any formation energy below may be far too high, and any charge beyond those that were calculated is a guess. As the Fermi level rises through the gap, the defect's charge goes from +3 to +2, then +1, then 0. (+3/+2) lies 0.03 eV above the valence-band top and 2.98 eV below the conduction-band bottom. (+2/+1) lies 0.45 eV above the valence-band top and 2.56 eV below the conduction-band bottom. (+1/0) lies 1.15 eV above the valence-band top and 1.86 eV below the conduction-band bottom.", "At a charge of +3, it has 6 O at 1.73 to 2.13 Å, where In had 6 O at 2.19 Å, and lies 0.3 Å off the site. At a charge of +2, with one unpaired electron and 76% of the atoms' spin on one Cr, it has 6 O at 1.74 to 2.08 Å, where In had 6 O at 2.19 Å. At a charge of +1, with two unpaired electrons and 89% of the atoms' spin on one Cr, it has 6 O at 1.92 to 2.03 Å, where In had 6 O at 2.19 Å. At a charge of 0, with three unpaired electrons and 95% of the atoms' spin on one Cr, it has 6 O at 2.05 Å, where In had 6 O at 2.19 Å.", "Formation energy, not settled: 0.58 eV with the Fermi level in mid-gap (−1.05 eV at the valence-band top and 0.58 eV at the conduction-band bottom), under the conditions of growth that favour the defect most, with chemical potentials, counted from the elements at 0 K, of −1.71 eV for Cr and 0.00 eV for In, in equilibrium with solid In₂O₃ from the Materials Project, solid ZnO from the Materials Project and solid ZnCr₂O₄ from the Materials Project. Where the energy is below zero, the defect would form until it had moved the Fermi level. These energies put the crystal 22 meV per atom above its competing phases of other formulas, which is within the functional's error, so it is taken as level with them, which narrows the chemical potentials' range or fixes them.", "At a charge of +1 the defect can capture an electron from the conduction-band bottom, which frees 1.86 eV. Its luminescence isn't settled, since its levels aren't, so these numbers are only for information. The atoms then move, by 1.3 amu^½ Å in mass-weighted distance, and give 0.83 eV to phonons, so the emission peaks at 1.03 eV. Of that relaxation, 0.31 eV is the correction for the cell's size, mostly for the ions' polarisation beyond it. The motion and its forces are only those within the cell. By the forces that set off that motion, the phonons' mean energy is 65 meV, and so the Huang–Rhys factor is 13. That makes the band 0.55 eV wide at half its height in the cold, and 0.59 eV at 300 K. The two states' parabolas cross 0.32 eV up, which is the classical barrier to capture without light. Any error in HSE06's gap passes into these energies.", "At a charge of +1 at least one starting structure didn't settle, or rearranged the whole cell, and is left out. Where Cr has a partly filled d or f shell, its levels are less sure, since r²SCAN misplaces such a shell. That near the valence-band top, and at so high a charge, (+3/+2) may not lie in the gap at all, given the error of the correction for the cell's size.", "No functional gave this defect settled charges or levels, so there are none to compare.", "Across a series of dopants on In's site in this crystal, r²SCAN, HSE06 and DD-RSH-CAM only partly agree on the trend of the levels that all three give as values. Among 10 dopants, 23 pairs of those levels have the same charges and lie at least 5% of the gap apart in some functional, and all three put 18 of these pairs in the same order. That leaves out any level that one of them doesn't settle, on which they may agree less. On whether a dopant can turn positive, negative, both or neither anywhere in the gap, they agree for 10 of the 11 whose stable charges all three give."]}, "run_times": {"this_property": ["Our DFT code, r²SCAN single point (7 atoms, 121 k-points): 4 s on 4 vCPUs (AMD EPYC).", "Our DFT code, HSE06 single point with band energies (7 atoms, 121 k-points, bands at 3 k-points): 31 s on 16 vCPUs (AMD EPYC).", "Our DFT code, r²SCAN single point with band energies (7 atoms, 432 k-points, bands at 4 k-points): 5 s on 4 vCPUs (AMD EPYC).", "Our DFT code, r²SCAN DFPT Γ-point phonons, permittivity and Born charges with their ground state (7 atoms, 256 k-points, further k-points of its own for the field's response): 15 s on 16 vCPUs (AMD EPYC).", "pydefect, finite-size charge corrections, 32 runs: 1 to 3 s each on 4 vCPUs (AMD EPYC), summing to 73 s.", "Its runs, timed or not, include those on the perfect crystal, and any on an element, but not those behind its hull of competing phases."]}}